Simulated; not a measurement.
{"formula": "RbH2Cl3", "space_group": "C2/c", "property": "lattice thermal conductivity", "of": {"temperature_K": 300}, "method": {"name": "the phonons' Boltzmann equation with three-phonon, four-phonon and isotope scattering, and wave-like tunnelling between branches, on forces from r²SCAN", "program": "The DFT code, phono3py 4.13 and FourPhonon 1.3, with our own scripts for the force constants", "known_error": "In our tests near 300 K, some in PBEsol, crystals that were too anharmonic for this method or had imaginary modes came out at 0.3 to 4 times the measured value."}, "notes": ["The crystal is taken as perfectly ordered, and any mixing of its elements on one kind of site, as in a solid solution, would usually lower the conductivity, and greatly if their masses differ widely.", "An element's sites are numbered in the order in which the structure lists them.", "Wavevectors q are in the reciprocal axes of the conventional cell.", "The remaining notes are on the crystal's structure and ground state.", "The gap of a halide in r²SCAN is typically 25 to 35% too narrow, by our tests."], "caution": "Some of these results are doubtful; see the notes after them.", "structure": {"cell": {"a": 11.002, "b": 8.003, "c": 7.123, "beta": 112.91}, "sites": [["Rb", "4e", 0, 0.2308, 0.25], ["H", "8f", 0.1206, 0.332, 0.7286], ["Cl", "4e", 0, 0.8214, 0.25], ["Cl", "8f", 0.1972, 0.4456, 0.6803]], "relaxed_in": "r²SCAN", "starting_structure": "a guess, made by putting other elements into another crystal's structure, and relaxing or resizing it with learned potentials"}, "values": {"conductivity_W_per_m_K": null}, "ground_state": {"method": "r²SCAN", "program": "dft", "energy_above_hull_meV_per_atom": 2, "magnetic_order": "none"}, "notes_on_the_results": {"notes": ["The conductivity isn't settled, since in displacements as large as thermal motion's at 300 K the cubic forces are 34.4% of the harmonic ones, and we trust force constants of the lattice at rest only up to 30%. The fitted force constants give no imaginary phonon.", "Its phonons' widths are on average 37.5% of their frequencies, counting none as over 100%, where we trust this perturbation theory only up to 8%. Without four-phonon scattering, whose calculated rates are unsure once they are so high, the mean width would be 9.4%. The solution itself came to 0.90 W/(m K), as a mean over directions. That and the figures below may be far off, and count as no values. In our tests, crystals that were too anharmonic mostly came out at 0.4 to 0.9 times their measured conductivities, but CuI at 4 times. The force constants were fitted to the forces in 118 randomly displaced supercells, with Born charges found by perturbation theory with r²SCAN.", "By direction, the solution came to 1.35 W/(m K) along a, 1.06 along b and 0.67 along c, and its principal values are 0.19, 1.06 and 1.44. The lowest lies 16° from the normal to a and b.", "The heat capacity is 1.29 MJ/(m³ K). In displacements as large as classical thermal motion's, the cubic forces are 34% of the harmonic ones. The strongest bonds set that figure, which says little of a loosely held atom. Over all the modes, most of which carry little heat, the phonons' widths are on average 37.5% of their frequencies, and would be 9.4% without four-phonon scattering. Four-phonon collisions make 38% of the scattering of those that carry the heat.", "Half of the heat is carried by phonons below 21 cm⁻¹, and nine tenths below 78, in a spectrum that reaches 2055 and whose widest gap runs from 750 to 1720. Half is carried by free paths of over 2.9 nm, in modes that hold 0.94% of the heat capacity. Half is carried by phonons that are faster than 1.5 km/s, and half by those that live longer than 1.8 ps. These medians follow whichever modes still carry the heat, so more scattering can raise them. Those figures are of the mean over directions. In the worst one, half of the heat is carried by modes that hold 1.0% of the heat capacity, and the carriers' velocities have a median component that way of 0.74 km/s, and their lifetimes a median of 1.2 ps. In the best, those are 0.56%, 1.4 km/s and 1.9 ps.", "By frequency, in steps of 20 cm⁻¹ from zero, the shares of the heat are 45, 37, 5, 4, 4 and 1%, with 4% above 120. By branch, counted from the lowest at each wavevector, the first 6 carry 30, 28, 22, 2, 1 and 1%, and the other 30 together 15%.", "These are the 8 modes with the largest shares of the heat on this mesh of 810 wavevectors, each with its number of equivalent wavevectors, its frequency, speed and lifetime, and their joint share: branch 3 at q = (0, 1/9, 0), ×2, 12 cm⁻¹, 2.6 km/s, 12 ps, 3.2%; branch 2 at q = (0, 0, 1/9), ×2, 6 cm⁻¹, 1.2 km/s, 37 ps, 3.0%; branch 3 at q = (0, 1/9, 1/9), ×4, 18 cm⁻¹, 2.6 km/s, 3.4 ps, 2.0%; branch 3 at q = (1/5, 1/9, −1/9), ×4, 25 cm⁻¹, 3.0 km/s, 2.4 ps, 1.9%; branch 1 at q = (1/5, 1/9, 0), ×4, 7 cm⁻¹, 1.2 km/s, 13 ps, 1.8%; branch 2 at q = (1/5, 1/9, 0), ×4, 11 cm⁻¹, 1.5 km/s, 8.2 ps, 1.7%; branch 3 at q = (1/5, 0, 0), ×2, 18 cm⁻¹, 2.7 km/s, 4.0 ps, 1.7%; branch 3 at q = (1/5, 0, −1/9), ×2, 19 cm⁻¹, 2.7 km/s, 3.9 ps, 1.7%. The modes nearest Γ also stand for the longer waves that the mesh misses, so their shares, and those of the lowest frequencies, depend on the mesh. The four-phonon rates are sampled at random, so the lifetime and share of a mode that is scattered mostly that way can be far off.", "It would be 15% higher without four-phonon scattering, the same with one isotope of each element, and the same by relaxation times. Tunnelling between modes gives 86% of it, or 0.77 W/(m K), which is left out of the shares of the heat above. In grains of 100 nm, whose walls scatter every phonon, it is 0.89 W/(m K), or 99% as much. That includes 0.77 W/(m K) of tunnelling, which was calculated again with the walls' scattering added to the modes' widths. Of the heat in those grains, tunnelling aside, half is carried below 23 cm⁻¹ and nine tenths below 81, and the lowest three branches carry 79%. With tunnelling, the conductivity within such a grain is 1.34 W/(m K) along a, 1.05 along b and 0.67 along c. Tunnelling isn't calculated again for the mean values without four-phonon scattering and with one isotope of each element, but is held at 0.77 W/(m K).", "By the fitted force constants, the lowest optical mode at Γ is 33 cm⁻¹, with 58% of its kinetic energy on Cl (29% on Cl1 and 29% on Cl2) and 40% on Rb; and the lowest mode of the waves that double the cell, at q = (0, 0, 1/2), is 16 cm⁻¹, with 59% of its kinetic energy on Cl (38% on Cl2 and 20% on Cl1) and 40% on Rb. Under 40 cm⁻¹ the fit can be off by tens of cm⁻¹, and can hide a weak instability. A mode can be low because its atoms are heavy, so these shares needn't show which atom is held most loosely.", "At 300 K its phonons are strongly damped. Heat then also shifts their frequencies, which is left out, and can change the value by a third or more. The widths and the four-phonon share may be too high, and the conductivity too low, since the crystal has stiff bonds, with phonons up to 2055 cm⁻¹, and where such bonds swing, as in a molecular ion, this method can overstate four-phonon scattering. Hydrogen's zero-point motion is large, and its effect on the force constants is left out. In our test, r²SCAN gave LiH 1.5 times its measured conductivity, and NaH 3 times a pressed pellet's.", "In its harmonic spectrum, by frozen waves, a mode at Γ or on the zone's boundary is too soft, beside the calculation's noise, to be sure of its frequency or that it's real."]}, "run_times": {"this_property": ["Drawing of randomly displaced supercells: 1 s on 4 vCPUs (Intel Xeon).", "r²SCAN single point, 62 runs: from 6 s to 24 s (both of those: 60 atoms, 4 k-points) on 16 vCPUs, summing to 10 min.", "r²SCAN single point, 60 runs: from 7 s (36 atoms, 4 k-points) to 29 s (36 atoms, 2×2×2 k-mesh) on 4 vCPUs (Intel Xeon), summing to 17 min.", "r²SCAN DFPT permittivity and Born charges with their ground state (12 atoms, 36 k-points, further k-points of its own for the field's response): 13 s on 16 vCPUs (Intel Xeon).", "phono3py and FourPhonon, phonon Boltzmann transport with three-phonon scattering and randomly sampled four-phonon processes, after a fit of force constants to given forces (12 atoms, 810 three-phonon q-points): 5.6 min on 16 vCPUs (AMD EPYC).", "Together these used 5.4 vCPU-hours."]}}